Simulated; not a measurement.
{"material": "amorphous SiO₂/largely crystalline HfO₂ with an oxide layer of Ca", "family": "dipole layers between amorphous silica and largely crystalline hafnia", "design": {"dopant": "Ca", "codopant": null, "share": 50}, "added_cations_1e14_per_cm2": {"Ca": 7.26}, "method": "Learned potentials made this structure. NEP89 quenched the two films, and PET-MAD relaxed them, and then, with every mass set to 25 u, melted the middle of the stack at 5000 K, held it at 3200 K for 4.5 ps, cooled it to 1400 K in 9 ps and then to 100 K, and relaxed it. r²SCAN at 500 eV (PAW, Γ point, dipole correction) then relaxed it for up to 12 steps, towards 0.12 eV/Å. Atoms tagged 0 stayed where the potentials put them, and those tagged 2 moved as one body. The undoped stacks' and crystalline oxides' values were calculated beforehand in the DFT code, with the same PAW files. A threshold shift is the vacuum step of a blank, which is the same stack with a layer of HfO₂, less this stack's.", "check_against_measurements": "This method missed its check: for six elements, differences between mean shifts were 0.32 V off, where 0.25 was allowed and predicting no change gives 0.44. That supports a large change's direction, and not its size. The other quantities are unchecked. No measured shift was compared for Ca.", "limits": "There is no silicon channel, gate metal or fixed charge, and the layer was put at the interface by hand. The potentials have no explicit long-range electrostatics. PET-MAD's energies favour large dipoles more than r²SCAN's do, so it probably exaggerates differences between layers. The slab's free faces can set its gap. The melt's height is fixed by an assumed volume for each oxide, which the added thickness mostly repeats.", "note": "This is one small glass. Its step scatters from glass to glass by 0.6 to 1.2 V, depending on the layer, so only the mean of many is a prediction. A state's shares are as the DFT code divides it among the atoms, and another division would give other shares.", "zero_of_the_shifts": "The blank only adds HfO₂ to HfO₂, which should shift nothing, yet its vacuum step lies 0.26 ± 0.05 V from that of the stack with no layer, for an unknown cause. So the zero of these shifts is unsure by about that much, and those from the blank were mostly more negative than the measured ones.", "threshold_shift_of_all_cells_V": {"mean": -0.842, "standard_error": 0.079, "cells": 128, "mean_from_the_stack_with_no_layer": -0.578}, "r2SCAN": {"vacuum_step_hafnia_less_silica_eV": -1.87, "slab_gap_eV": 3.412, "highest_filled_state_shares": {"O": 0.94, "Si": 0.04, "Hf": 0.0, "Ca": 0.01}, "lowest_empty_state_shares": {"O": 0.39, "Si": 0.0, "Hf": 0.6, "Ca": 0.0}, "threshold_shift_V": 0.482, "largest_force_left_eV_per_angstrom": 0.066, "dopants": {"Ca": {"effective_coordination_number": 4.66, "oxygen_bond_angstrom": 2.337, "share_of_its_oxygens_on_Si": 0.73, "share_of_its_oxygens_on_Hf": 0.43}}, "Si_O_Si_bridges": 39, "oxygens_on_one_Si": 18, "O_O_bonds": 0}, "structure_from_the_learned_potentials": {"cell_angstrom": [10.5, 10.5, 28.0], "elements": "O O O Si O O Si Si O O O O O O Si O O Si Si O O O Si O O Si Si Si Si O O O Si Si O O O O O O O O O Si O Si O O O O O O Si Si Si O Si O Si O Si O O Si O Si Si O O O O O O O Hf O O O Hf O O O Hf O O O O Hf Hf Hf O Hf Hf Hf O Hf Hf O Hf O Hf Hf O O O Hf Hf O O O O O Hf O O O Hf O O O Hf Hf O Hf O Hf Hf O O O O O O O O O Hf O O O O O O O O Ca Ca Ca O O O O Ca O Ca Ca Ca O Ca O", "tags": "0010101110110011100001100000111101010111100011001100110001111111000011002121222112111212221121211121112122122111121222122221211111122211222212121111111111111111", "positions_angstrom": [[1.993, 1.491, 8.671], [4.124, 2.274, 7.274], [10.375, 7.978, 12.1], [9.264, 4.665, 5.75], [9.132, 9.077, 10.038], [5.684, 2.677, 5.243], [4.66, 9.626, 9.352], [3.496, 4.228, 11.055], [8.078, 0.839, 10.164], [8.797, 4.752, 7.305], [6.081, 6.455, 11.01], [0.492, 5.715, 9.428], [2.145, 7.383, 7.734], [10.11, 0.345, 8.427], [7.058, 5.205, 10.593], [7.364, 9.859, 12.505], [3.128, 3.417, 9.681], [0.971, 0.713, 7.664], [4.201, 2.12, 5.668], [4.209, 0.537, 5.306], [8.827, 8.846, 5.76], [5.603, 3.287, 13.599], [8.703, 10.334, 9.046], [0.707, 1.694, 6.381], [6.186, 9.282, 5.739], [2.077, 8.446, 6.502], [9.853, 7.606, 6.07], [4.667, 9.713, 6.127], [6.088, 3.095, 12.052], [4.182, 7.966, 12.138], [6.596, 6.498, 16.994], [6.702, 4.609, 9.104], [0.854, 7.152, 8.699], [9.882, 4.806, 10.274], [7.365, 2.613, 7.374], [7.37, 4.052, 11.757], [4.688, 10.034, 7.716], [3.659, 0.01, 10.179], [8.563, 5.88, 10.528], [1.088, 8.302, 9.793], [6.137, 1.543, 11.712], [10.065, 7.369, 7.696], [2.804, 2.816, 5.096], [7.881, 3.848, 8.291], [6.126, 9.777, 10.131], [6.646, 2.847, 14.817], [1.689, 9.894, 7.106], [1.978, 3.761, 7.372], [3.257, 7.498, 14.711], [3.456, 5.826, 10.789], [3.549, 8.567, 5.826], [7.71, 10.076, 7.763], [1.266, 0.354, 15.143], [3.173, 6.458, 15.896], [2.926, 2.761, 8.241], [8.186, 3.61, 5.077], [1.425, 3.113, 5.987], [4.451, 7.978, 9.476], [6.931, 0.214, 11.188], [7.988, 2.272, 14.199], [4.503, 7.103, 10.84], [10.417, 4.178, 11.619], [6.783, 4.216, 15.715], [0.096, 9.006, 10.88], [9.304, 6.249, 5.333], [7.235, 2.443, 5.751], [7.643, 9.903, 6.152], [7.726, 0.898, 5.461], [9.074, 3.614, 9.412], [2.822, 3.491, 12.306], [0.268, 4.088, 5.417], [0.856, 7.983, 5.518], [8.241, 4.933, 22.87], [9.383, 8.363, 19.271], [1.697, 3.18, 22.494], [9.114, 1.44, 19.202], [8.239, 1.434, 22.866], [0.225, 10.182, 21.109], [9.612, 8.431, 21.396], [4.018, 1.424, 19.238], [6.505, 0.098, 18.061], [0.223, 3.183, 21.107], [5.501, 8.611, 17.457], [6.904, 8.331, 18.87], [1.608, 8.443, 18.622], [2.948, 10.188, 20.911], [9.258, 3.234, 17.288], [1.697, 10.181, 22.497], [1.698, 6.68, 22.49], [6.948, 6.681, 22.498], [4.038, 10.104, 17.258], [2.604, 3.205, 18.734], [4.364, 8.433, 21.393], [2.656, 10.193, 18.748], [2.992, 8.433, 22.863], [8.241, 10.005, 18.816], [8.049, 6.696, 18.767], [4.025, 7.038, 17.238], [6.944, 3.18, 22.495], [0.764, 10.331, 11.452], [8.066, 3.349, 18.874], [8.005, 5.886, 15.525], [0.549, 1.432, 22.923], [7.501, 6.881, 13.977], [2.992, 4.93, 22.861], [9.611, 1.431, 21.395], [10.497, 1.539, 17.402], [5.8, 8.435, 22.923], [5.473, 3.18, 21.105], [1.284, 3.228, 17.093], [1.433, 1.447, 18.958], [6.346, 2.89, 18.002], [5.111, 1.356, 17.433], [2.95, 6.683, 20.907], [1.673, 6.335, 16.617], [5.476, 6.683, 21.108], [4.359, 1.43, 21.395], [0.55, 4.934, 22.921], [9.246, 6.648, 17.079], [8.199, 10.182, 20.912], [6.947, 10.181, 22.495], [9.609, 4.932, 21.396], [8.242, 8.431, 22.869], [5.382, 4.724, 17.491], [0.551, 8.429, 22.921], [2.704, 6.796, 18.836], [0.119, 4.889, 17.268], [3.938, 3.059, 17.188], [9.254, 10.313, 17.102], [4.09, 8.468, 19.311], [9.423, 4.976, 19.17], [8.198, 6.681, 20.913], [0.226, 6.681, 21.101], [5.799, 4.931, 22.92], [2.489, 0.956, 14.3], [1.565, 5.048, 18.862], [4.362, 4.931, 21.391], [5.798, 1.431, 22.921], [2.945, 3.177, 20.908], [2.99, 1.433, 22.871], [6.868, 5.041, 18.985], [8.195, 3.185, 20.911], [4.0, 5.084, 15.698], [5.478, 10.182, 21.102], [0.706, 9.397, 14.728], [5.433, 7.981, 13.96], [3.431, 3.026, 14.554], [9.923, 3.31, 13.61], [0.049, 1.479, 15.257], [6.278, 9.073, 15.73], [1.511, 0.144, 16.824], [9.762, 4.915, 15.278], [8.206, 7.724, 11.955], [4.12, 4.929, 19.112], [1.968, 8.508, 13.054], [0.269, 8.487, 16.799], [7.917, 0.01, 14.831], [5.082, 3.893, 11.105], [2.292, 1.333, 11.125], [5.818, 1.658, 15.536]]}, "structure_after_r2SCAN": {"cell_angstrom": [10.5, 10.5, 28.0], "elements": "O O O Si O O Si Si O O O O O O Si O O Si Si O O O Si O O Si Si Si Si O O O Si Si O O O O O O O O O Si O Si O O O O O O Si Si Si O Si O Si O Si O O Si O Si Si O O O O O O O Hf O O O Hf O O O Hf O O O O Hf Hf Hf O Hf Hf Hf O Hf Hf O Hf O Hf Hf O O O Hf Hf O O O O O Hf O O O Hf O O O Hf Hf O Hf O Hf Hf O O O O O O O O O Hf O O O O O O O O Ca Ca Ca O O O O Ca O Ca Ca Ca O Ca O", "tags": "0010101110110011100001100000111101010111100011001100110001111111000011002121222112111212221121211121112122122111121222122221211111122211222212121111111111111111", "positions_angstrom": [[1.993, 1.491, 8.671], [4.124, 2.274, 7.274], [10.309, 8.034, 12.056], [9.264, 4.665, 5.75], [9.103, 9.122, 10.007], [5.684, 2.677, 5.243], [4.634, 9.667, 9.329], [3.466, 4.325, 10.975], [8.063, 0.904, 10.124], [8.797, 4.752, 7.305], [6.074, 6.536, 10.897], [0.509, 5.707, 9.388], [2.145, 7.383, 7.734], [10.11, 0.345, 8.427], [7.05, 5.284, 10.501], [7.276, 9.965, 12.446], [3.098, 3.419, 9.675], [0.971, 0.713, 7.664], [4.201, 2.12, 5.668], [4.209, 0.537, 5.306], [8.827, 8.846, 5.76], [5.541, 3.435, 13.471], [8.69, 10.38, 9.023], [0.707, 1.694, 6.381], [6.186, 9.282, 5.739], [2.077, 8.446, 6.502], [9.853, 7.606, 6.07], [4.667, 9.713, 6.127], [6.048, 3.205, 11.941], [4.143, 8.032, 11.988], [6.586, 6.733, 16.754], [6.695, 4.655, 9.035], [0.854, 7.152, 8.699], [9.871, 4.844, 10.219], [7.365, 2.613, 7.374], [7.346, 4.142, 11.669], [4.688, 10.034, 7.716], [3.644, 0.038, 10.185], [8.565, 5.936, 10.436], [1.068, 8.303, 9.794], [6.074, 1.649, 11.603], [10.065, 7.369, 7.696], [2.804, 2.816, 5.096], [7.881, 3.848, 8.291], [6.104, 9.834, 10.09], [6.638, 3.032, 14.642], [1.689, 9.894, 7.106], [1.978, 3.761, 7.372], [3.313, 7.818, 14.538], [3.424, 5.904, 10.636], [3.549, 8.567, 5.826], [7.71, 10.076, 7.763], [1.277, 0.55, 14.883], [3.196, 6.725, 15.667], [2.926, 2.761, 8.241], [8.186, 3.61, 5.077], [1.425, 3.113, 5.987], [4.455, 8.024, 9.363], [6.879, 0.315, 11.117], [7.971, 2.466, 14.004], [4.489, 7.153, 10.717], [10.449, 4.248, 11.552], [6.78, 4.412, 15.518], [0.065, 9.047, 10.837], [9.304, 6.249, 5.333], [7.235, 2.443, 5.751], [7.643, 9.903, 6.152], [7.726, 0.898, 5.461], [9.058, 3.618, 9.416], [2.797, 3.663, 12.258], [0.268, 4.088, 5.417], [0.856, 7.983, 5.518], [8.206, 5.199, 22.601], [9.37, 8.623, 18.999], [1.662, 3.446, 22.225], [9.108, 1.695, 18.937], [8.204, 1.7, 22.597], [0.19, 10.447, 20.84], [9.577, 8.696, 21.126], [3.978, 1.688, 18.989], [6.468, 0.328, 17.878], [0.188, 3.448, 20.838], [5.488, 8.861, 17.233], [6.898, 8.575, 18.632], [1.586, 8.693, 18.351], [2.913, 10.454, 20.642], [9.255, 3.478, 17.019], [1.663, 10.447, 22.228], [1.663, 6.946, 22.221], [6.913, 6.946, 22.229], [4.022, 10.355, 17.003], [2.589, 3.459, 18.461], [4.329, 8.699, 21.124], [2.63, 10.439, 18.472], [2.957, 8.699, 22.594], [8.229, 10.26, 18.557], [8.033, 6.945, 18.499], [4.021, 7.287, 17.021], [6.909, 3.446, 22.226], [0.766, 10.361, 11.386], [8.062, 3.597, 18.608], [7.985, 6.095, 15.292], [0.514, 1.698, 22.654], [7.442, 7.089, 13.782], [2.957, 5.196, 22.592], [9.576, 1.697, 21.126], [10.491, 1.788, 17.132], [5.766, 8.701, 22.654], [5.439, 3.446, 20.836], [1.286, 3.483, 16.804], [1.407, 1.707, 18.687], [6.322, 3.128, 17.807], [5.106, 1.592, 17.229], [2.915, 6.948, 20.638], [1.681, 6.581, 16.348], [5.441, 6.949, 20.839], [4.324, 1.696, 21.126], [0.516, 5.2, 22.651], [9.238, 6.895, 16.816], [8.164, 10.447, 20.643], [6.912, 10.447, 22.226], [9.575, 5.197, 21.126], [8.207, 8.697, 22.599], [5.379, 4.968, 17.255], [0.516, 8.694, 22.652], [2.675, 7.048, 18.577], [0.109, 5.141, 16.997], [3.931, 3.295, 16.919], [9.23, 10.571, 16.833], [4.058, 8.735, 19.054], [9.41, 5.231, 18.906], [8.163, 6.947, 20.643], [0.191, 6.946, 20.832], [5.764, 5.197, 22.651], [2.485, 1.146, 14.014], [1.549, 5.299, 18.596], [4.328, 5.197, 21.122], [5.763, 1.696, 22.652], [2.91, 3.443, 20.639], [2.955, 1.699, 22.602], [6.863, 5.286, 18.731], [8.161, 3.451, 20.642], [4.008, 5.347, 15.464], [5.443, 10.448, 20.833], [0.712, 9.594, 14.499], [5.466, 8.345, 13.719], [3.353, 3.254, 14.429], [9.935, 3.452, 13.494], [0.069, 1.686, 15.004], [6.321, 9.317, 15.549], [1.514, 0.383, 16.569], [9.759, 5.155, 15.036], [8.141, 7.836, 11.777], [4.099, 5.175, 18.859], [1.96, 8.593, 12.863], [0.235, 8.72, 16.535], [7.93, 0.226, 14.663], [5.055, 4.009, 10.997], [2.298, 1.391, 11.162], [5.871, 1.82, 15.374]]}, "run_times": ["melt and quench of 2 cells with the learned potential PET-MAD, 64 runs (160 atoms): 2,224 to 5,007 s each on 4 vCPUs (AMD EPYC, Intel Xeon).", "r²SCAN relaxation, 128 runs (160 atoms): 94 to 841 s each on 16 vCPUs (AMD EPYC, Intel Xeon).", "HSE06 single point, 4 runs (160 atoms): 440 to 697 s each on 16 vCPUs (AMD EPYC, Intel Xeon)."]}